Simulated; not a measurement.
{"molecule": "SOF2", "what": "The cross section and rate for the ionisation of thionyl fluoride by electrons, with its polarisability, in the gas", "formula": "F2OS", "about": "Each species is calculated as one molecule in vacuum, in its lowest form found. Molecules are chosen to fill series, and some have never been made.", "series": ["The ions of MOF2, in the gas", "The ions of S(O)X2, in the gas", "The ions of SOₙF2, in the gas", "The ions of SOFₙ, in the gas"], "method": {"structure": "The lowest form found of the neutral, a singlet, from starts that the learned potential OrbMol-v2 proposed. It was relaxed in ωB97X-D3(BJ), in PySCF.", "cross_section": "The binary-encounter-Bethe (BEB) model of Kim and Rudd (Phys. Rev. A 50, 3954), a formula with no fitted constant, on the binding and kinetic energies of Hartree–Fock orbitals from PySCF 2.15.1. Those are in def2-TZVP. The level with the largest share (97%) of the orbital that ωB97X-D3(BJ)'s ion lacks is moved to ωB97M-V's vertical ionisation energy, as is any that lies above that, and the others keep Hartree–Fock's energies, which are often too deep. The rates depend strongly on those levels, so they're rougher than the peak. It's the total over all the ions that a collision gives, but leaves out excitation followed by autoionisation. Orbitals of like energies are listed together. Atoms beyond Ne have that basis uncontracted, and SBKJC core potentials, after Huo and Kim (Chem. Phys. Lett. 319, 576). Ionisation from those cores is left out.", "on_G₀W₀'s_levels": "The same sum, on ωB97X-D3(BJ)'s orbitals in that basis, with their binding energies from PySCF's G₀W₀ (density-fitted, by analytic continuation), and with no level moved. Each estimates a band of the photoelectron spectrum, without spin–orbit coupling, though beyond about 20 eV a real band often breaks up into satellites. Levels that DFT puts deeper than 40 eV only keep DFT's energies, and are marked so. A level's make-up is Löwdin's, in the free atoms' orbitals.", "dipole_and_polarisability": "ωB97M-V without its VV10 term, in PySCF, with all electrons in x2c-TZVPPall and diffuse functions. The polarisability is the electronic part alone, from the dipole in small static fields."}, "checks_against_measurements": ["On 13 measured peak cross sections of main-group molecules (etchants, CO2 and halides of Si, Ga, Ge and Sn), BEB on Hartree–Fock's levels is off by a mean of 1.54 Å² (20.6%), and it misses the limits that were set beforehand (20% in values, 50% in their differences, and 85% of those with the right sign). Its mean signed error is -9.8%, and its largest is 3.71 Å². Its differences between related molecules are 38% off, and 10 of the 11 that are clearly not zero have the right sign. On those 13, BEB on G₀W₀'s levels is off by 22.7%, and misses the limits too. On 7 more (alcohols, oxides of nitrogen and C2H2), which are too few to judge, the two are off by 12.5% and 20.6%, or 16.1% and 19.5% with a rough value for SiMe4.", "The rates, and the cross sections away from the peak, aren't checked.", "On 240 measured photoelectron bands up to 20 eV, of 50 small closed-shell molecules with no metal (matched in order), G₀W₀ is off by a mean of 0.24 eV (1.6%) and at most 1.0 eV, which passes the limit of 3% that was set beforehand. On 58 measured first bands of closed shells, many with heavy atoms, G₀W₀ is off by a mean of 0.15 eV (1.3%) and at most 0.5 eV, which passes the limit of 3% that was set beforehand. Radicals' aren't checked.", "On 16 measured polarisabilities (of hydrides, halides, three metallocenes and OsO4), ωB97M-V is off by a mean of 0.31 Å³ (3.6%), which passes the limit of 6% that was set beforehand, as do its trends. It had no case like this one, so this counts as unchecked."], "vertical_ionisation_energy_eV": {"ωB97M-V": 12.54, "PBE0-D3(BJ)": 12.45, "r²SCAN-D4": 12.3, "B2GP-PLYP-D3(BJ)": 12.74, "CCSD(T)": 12.67}, "Hartree–Fock_orbitals_[binding_eV,kinetic_eV,electrons]": [[13.5, 56.7, 2, "moved to the ionisation energy"], [15.3, 64.2, 2], [16.5, 62.4, 2], [18.7, 90.3, 2], [19.2, 70.9, 2], [19.6, 84.8, 2], [20.9, 74.1, 2], [21.6, 63.6, 2], [22.3, 70.3, 2], [26.7, 60.2, 2], [39.5, 68.4, 2], [45.0, 104.7, 2], [46.5, 89.6, 2], [560.7, 794.5, 2], [717.4, 1013.4, 4]], "BEB_cross_section_Å²": {"15 eV": 0.134, "20 eV": 0.673, "30 eV": 2.3, "50 eV": 4.23, "70 eV": 5.07, "100 eV": 5.46, "200 eV": 4.98, "500 eV": 3.27, "1000 eV": 2.07}, "its_peak": {"eV": 111, "Å²": 5.48}, "BEB_rate_coefficient_for_Maxwellian_electrons_m³_per_s": {"kT = 2 eV": {"value": 2.1e-17, "with_the_methods'_highest_and_lowest_ionisation_energies": [1.9e-17, 2.3e-17]}, "kT = 3 eV": {"value": 2.8e-16, "with_the_methods'_highest_and_lowest_ionisation_energies": [2.6e-16, 3e-16]}, "kT = 5 eV": {"value": 2.8e-15, "with_the_methods'_highest_and_lowest_ionisation_energies": [2.8e-15, 2.9e-15]}, "kT = 10 eV": {"value": 2.2e-14, "with_the_methods'_highest_and_lowest_ionisation_energies": [2.2e-14, 2.3e-14]}}, "on_G₀W₀'s_levels": {"G₀W₀_levels_[binding_eV,kinetic_eV,electrons,make-up]": [[12.6, 61.5, 2, "47% O 2p"], [14.1, 70.4, 2, "69% O 2p, 24% F 2p"], [14.9, 68.6, 2, "47% O 2p, 35% F 2p"], [16.3, 90.3, 2, "96% F 2p"], [17.1, 80.0, 4, "78% F 2p"], [18.5, 70.6, 2, "56% F 2p, 22% O 2p"], [19.2, 56.1, 2, "53% F 2p, 27% S 3p"], [20.2, 70.5, 2, "68% F 2p"], [23.8, 62.9, 2, "39% F 2p, 26% S 3s"], [34.0, 70.5, 2, "56% O 2s"], [38.6, 105.1, 2, "89% F 2s"], [40.1, 84.9, 2, "70% F 2s"], [524.2, 793.8, 2, "100% O 1s", "DFT's"], [675.4, 1012.9, 4, "100% F 1s", "DFT's"]], "BEB_cross_section_Å²": {"15 eV": 0.157, "20 eV": 0.985, "30 eV": 2.95, "50 eV": 5.11, "70 eV": 5.99, "100 eV": 6.36, "200 eV": 5.71, "500 eV": 3.71, "1000 eV": 2.34}, "its_peak": {"eV": 106, "Å²": 6.36}, "BEB_rate_coefficient_for_Maxwellian_electrons_m³_per_s": {"kT = 2 eV": 2.7e-17, "kT = 3 eV": 3.7e-16, "kT = 5 eV": 3.8e-15, "kT = 10 eV": 2.8e-14}, "agreement": "Its first level, at 12.62 eV, is 1% above ωB97M-V's vertical ionisation energy. Its peak is 16% above that on Hartree–Fock's levels, and its rate at kT = 3 eV is 33% above theirs."}, "in_ωB97M-V": {"dipole_moment_D": 1.74, "mean_polarisability_Å³": 3.94}, "atoms_in_ωB97X-D3(BJ)_Å": "S 0.000 0.000 0.000; O -0.137 0.925 1.068; F -0.661 -1.358 0.496; F -1.185 0.306 -1.015", "run_times": ["ωB97X-D3(BJ) relaxations of a neutral species, with its vibrations, and its single points in four functionals and with spin–orbit coupling, and its ions at that structure, its Hartree–Fock orbitals and its dipole in small fields, in PySCF (4 atoms): 105 s on 4 vCPUs (AMD EPYC).", "a repeat of a neutral's Hartree–Fock orbitals, in PySCF (4 atoms): 7 s on 16 vCPUs (Intel Xeon).", "ωB97X-D3(BJ) single points of a neutral and its cation, with the neutral's Hartree–Fock orbitals and G0W0 levels, in PySCF (4 atoms): 17 s on 4 vCPUs (Intel Xeon)."]}